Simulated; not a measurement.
{"formula": "Sr3Te4O11", "space_group": "P-1", "property": "band gap under pressure", "method": {"name": "r²SCAN, from cells of slightly less and more volume with the shape and atoms relaxed, at 0 K", "program": "dft", "known_error": "In our tests of r²SCAN on nine mostly stiff crystals without moments, the gap's dE/d ln V was on average 1.0 eV from the measured one and its dE/dP 7 meV per GPa, though a soft crystal's error per GPa can be many times that."}, "notes": ["The slopes leave out spin–orbit coupling, which can change them.", "The remaining notes are on the crystal's structure and ground state.", "A measured crystal that otherwise matches it is reported with a distortion to a lower symmetry, which the calculated one lacks.", "The gap in r²SCAN is typically 20 to 30% too narrow, by our tests."], "caution": "Some of these results are doubtful; see the notes after them.", "structure": {"cell": {"a": 7.538, "b": 9.309, "c": 9.587, "alpha": 97.95, "beta": 109.67, "gamma": 101.83}, "sites": [["Sr", "2i", 0.1367, 0.4201, 0.1778], ["Sr", "2i", 0.2956, 0.5413, 0.6155], ["Sr", "2i", 0.3093, 0.0316, 0.1189], ["Te", "2i", 0.0139, 0.7521, 0.2736], ["Te", "2i", 0.0769, 0.8592, 0.7005], ["Te", "2i", 0.4596, 0.196, 0.547], ["Te", "2i", 0.4966, 0.6899, 0.0393], ["O", "2i", 0.0084, 0.9363, 0.8595], ["O", "2i", 0.0261, 0.649, 0.0989], ["O", "2i", 0.0474, 0.605, 0.3857], ["O", "2i", 0.1679, 0.2853, 0.4055], ["O", "2i", 0.1989, 0.7254, 0.7984], ["O", "2i", 0.2976, 0.3592, 0.8088], ["O", "2i", 0.3085, 0.8617, 0.3331], ["O", "2i", 0.3968, 0.3185, 0.1101], ["O", "2i", 0.4296, 0.1014, 0.8945], ["O", "2i", 0.4396, 0.597, 0.3732], ["O", "2i", 0.4795, 0.8091, 0.6243]], "relaxed_in": "r²SCAN", "starting_structure": "a measured one from the Crystallography Open Database"}, "values": {"gap_slope_with_pressure_meV_per_GPa": -30.0, "gap_slope_with_log_volume_eV": 1.15, "least_direct_gap_slope_with_log_volume_eV": 0.69, "hydrostatic_bulk_modulus_GPa": 38.4}, "ground_state": {"method": "r²SCAN", "program": "dft", "energy_above_hull_meV_per_atom": 0, "band_gap_eV": 3.62, "band_gap_with_spin_orbit_eV": 3.6, "magnetic_order": "none"}, "notes_on_the_results": {"notes": ["With 2% less and more volume (steps of 0.02 in ln V), and the shape and atoms relaxed, the pressure changes by +0.81 and −0.73 GPa, which is a bulk modulus of 38.4 GPa. Each 1% of volume changes a by 0.30%, b by 0.41% and c by 0.27%, and the angles too.", "The r²SCAN gap changes by −23 meV when squeezed and by +23 meV when stretched, so dE/d ln V is 1.15 eV and dE/dP is −30.0 meV per GPa.", "The least direct gap changes by −14 meV when squeezed and by +14 meV when stretched, so its dE/d ln V is 0.69 eV and its dE/dP is −18.1 meV per GPa.", "A slope of under 1 eV in the volume is within the method's error, so even its sign is unsure.", "The remaining notes are on the crystal's structure and ground state.", "The crystal's relaxation began in space group P1 with 36 atoms in the primitive cell, and ended within 0.03 Å of the higher symmetry of space group P-1."]}, "run_times": {"this_property": ["r²SCAN relaxation in a fixed cell, 11 runs (36 atoms, 72 k-points): from 74 s (1 step) to 5.3 min (8 steps) on 16 vCPUs (AMD EPYC), summing to 39 min.", "r²SCAN single point with band energies, 3 runs (36 atoms, 18 k-points, bands at 69 k-points): 64 to 79 s each on 16 vCPUs (AMD EPYC), summing to 3.6 min.", "Together these used 11 vCPU-hours."]}}